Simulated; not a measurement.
{"formula": "AgTaO(SeO3)2", "space_group": "Cmcm", "property": "dielectric response", "method": {"name": "r²SCAN perturbation theory for the field, and r²SCAN+rVV10 finite displacements for the vibrations, at 0 K", "program": "dft", "known_error": "In our tests against measurements, in r²SCAN, electronic permittivities under 5, in transition metals' compounds, were typically 10% off (4 crystals), and static ones from 20 to 40 were 16% off (20, mostly measured at room temperature)."}, "notes": ["The indices and the reflectance, at normal incidence, hold well below the gap and above the vibrations, and the polarisability is by Clausius and Mossotti's relation. A single permittivity is a mean over directions, and the single index and the reflectance follow from the mean electronic permittivity. The principal indices are listed lowest first, and the birefringence is their spread.", "Tensors have x along a and y in the plane of a and b, and a Born tensor is that of the atom at its site's listed position, with a row for each direction of the field. An element's sites are numbered in the structure's order.", "The listed frequencies are harmonic, at Γ and transverse, with each degenerate set given once. Stability away from Γ wasn't calculated.", "The values leave out spin–orbit coupling.", "The remaining notes are on the crystal's structure and ground state.", "r²SCAN+rVV10 puts Cu's and Ag's filled d levels too high, so such a compound's gap is typically 0.8 to 1.5 eV too narrow, and can close.", "With spin–orbit coupling a gap in r²SCAN+rVV10 is usually too narrow, so it needn't be nearer the real one than the gap without."], "values": {"static_permittivity": 25.1, "electronic_permittivity": 4.36, "ionic_permittivity": 20.7, "refractive_index": 2.09, "principal_refractive_indices": [1.948, 2.098, 2.211], "birefringence": 0.263, "reflectance_below_the_gap": 0.124, "electronic_polarisability_Å3_per_formula_unit": 19.0, "static_permittivity_tensor": [[10.6, 0, 0], [0, 15.5, 0], [0, 0, 49.1]], "electronic_permittivity_tensor": [[3.8, 0, 0], [0, 4.4, 0], [0, 0, 4.89]], "born_charges_e": [{"site": "Ag", "mean": 1.28, "tensor": [[1.26, 0, 0], [0, 1.17, 0.7], [0, 0.28, 1.4]]}, {"site": "Ta", "mean": 7.7, "tensor": [[6.35, 0, 0], [0, 6.88, -0.73], [0, -1.17, 9.86]]}, {"site": "Se", "mean": 3.51, "tensor": [[2.57, -0.3, 0], [-0.29, 4.0, 0], [0, 0, 3.97]]}, {"site": "O1", "mean": -3.15, "tensor": [[-1.24, 0, 0], [0, -1.45, 0], [0, 0, -6.75]]}, {"site": "O2", "mean": -1.56, "tensor": [[-1.18, 0.18, 0], [-0.79, -2.5, 0], [0, 0, -1.01]]}, {"site": "O3", "mean": -2.43, "tensor": [[-2.29, 1.1, -0.46], [1.56, -2.4, 0.94], [-1.41, 1.27, -2.61]]}], "infrared_active_frequencies_cm-1": [29, 49, 57, 58, 79, 99, 130, 137, 139, 170, 173, 199, 211, 216, 276, 280, 320, 362, 381, 384, 393, 416, 438, 483, 586, 686, 699, 828, 851], "permittivity_that_each_adds": [2.02, 0.72, 3.09, 0.09, 0.38, 0.29, 5.76, 0.04, 0.64, 0.47, 0.0, 0.75, 0.81, 0.2, 0.85, 0.15, 0.36, 0.22, 0.62, 0.44, 0.04, 0.0, 0.12, 1.74, 0.11, 0.15, 0.59, 0.0, 0.06], "other_optical_frequencies_cm-1": [48, 61, 74, 77, 117, 131, 143, 167, 179, 180, 213, 214, 230, 255, 273, 279, 301, 360, 362, 368, 387, 393, 419, 429, 429, 481, 574, 635, 683, 686, 796, 862, 879, 947], "highest_polar_longitudinal_frequency_cm-1": 883}, "structure": {"cell": {"a": 10.675, "b": 7.766, "c": 7.28}, "sites": [["Ag", "4a", 0, 0, 0], ["Ta", "4b", 0, 0.5, 0], ["Se", "8g", 0.2128, 0.2368, 0.25], ["O", "4c", 0, 0.5838, 0.25], ["O", "8g", 0.1469, 0.0425, 0.25], ["O", "16h", 0.1317, 0.3291, 0.0656]], "relaxed_in": "r²SCAN+rVV10", "starting_structure": "a measured one from the Crystallography Open Database"}, "ground_state": {"method": "r²SCAN+rVV10", "program": "dft", "energy_above_hull_meV_per_atom": 0, "magnetic_order": "none"}, "notes_on_the_results": {"notes": ["Light that passes straight through the layers has indices of 2.098 and 2.211, which differ by 0.113.", "For a field straight across the layers the static permittivity is 10.6. Of the 20.7 that the ions add to the mean permittivity, 5.76 comes from the vibration at 130 cm⁻¹ (kinetic energy 58% Ta and 38% O), 3.09 from that at 57 cm⁻¹ (44% Ta and 41% Ag) and 2.02 from that at 29 cm⁻¹ (71% Ag and 27% Ta). The polar vibrations' mean frequency, weighted by what each adds and taken over inverse squares, is 70 cm⁻¹.", "The lowest optical vibration's kinetic energy is 71% Ag and 27% Ta, and the highest one's 98% O.", "The structure's symmetry forbids piezoelectricity."]}, "run_times": {"this_property": ["r²SCAN+rVV10 finite-difference Γ-point phonons with their ground state (22 atoms, 48 k-points): 2.1 min on 16 vCPUs (AMD EPYC).", "r²SCAN DFPT permittivity and Born charges with their ground state (22 atoms, 48 k-points, further k-points of its own for the field's response): 30 s on 16 vCPUs (AMD EPYC).", "Together these used 42 vCPU-minutes."]}}